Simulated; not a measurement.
{"formula": "Ca2AcPaP4", "space_group": "P2/m", "property": "refractive index and optical absorption", "method": {"name": "r²SCAN+rVV10 by independent particles, moved to HSE06's gap, without excitons, local fields, phonons or spin–orbit coupling", "program": "dft", "known_error": "In our tests on 54 crystals with direct gaps over 1.2 eV, it missed the refractive index measured below the gap by 3% on average, while Abbe numbers were about a quarter too high, and absorption near the edge was often only half the measured."}, "notes": ["If p, d or f levels of Pa form a band edge, spin–orbit coupling mixes them, which can brighten a weak or forbidden transition, though not one that parity forbids, and can shrink the spread between polarisations. r²SCAN+rVV10 misplaces the f levels of Pa, so the transitions from or to them are unreliable.", "The onsets share the error of HSE06's gap. In our three tests on gaps that end in an empty f level, HSE06 without spin–orbit coupling lay 0 to 1.1 eV above the measured optical gap.", "The remaining notes are on the crystal's structure and ground state.", "Few compounds of Pa have been made, so a missing competing phase is likelier than usual."], "caution": "Some of these results are doubtful; see the notes after them.", "structure": {"cell": {"a": 7.121, "b": 4.212, "c": 7.329, "beta": 109.81}, "sites": [["Ca", "1a", 0, 0, 0], ["Ca", "1f", 0, 0.5, 0.5], ["Ac", "1e", 0.5, 0.5, 0], ["Pa", "1g", 0.5, 0, 0.5], ["P", "2m", 0.2587, 0, 0.7248], ["P", "2n", 0.2661, 0.5, 0.2757]], "relaxed_in": "r²SCAN+rVV10", "starting_structure": "a calculated one from the Alexandria database"}, "values": {"refractive_index_at_long_wavelengths": 3.41, "electronic_permittivity": 11.6, "refractive_index_at_589_nm": 3.48, "refractive_index_at_589_nm_by_polarisation": {"nearly perpendicular to the bc plane": 2.96, "along b": 3.54, "at 4° from c": 3.89}, "birefringence_at_long_wavelengths": 0.238, "birefringence_at_589_nm": 0.932, "abbe_number": null, "onset_of_direct_absorption_at_1_per_μm_eV": 1.02, "onset_above_band_gap_eV": 0.29, "onset_of_direct_absorption_at_10_per_μm_eV": 1.56, "direct_absorption_at_589_nm_per_μm": 32, "efficiency_of_an_ideal_solar_cell_0.5_μm_thick_by_direct_absorption_percent": 19.1}, "ground_state": {"method": "r²SCAN+rVV10", "program": "dft", "energy_above_hull_meV_per_atom": 69, "magnetic_order": "none"}, "notes_on_the_results": {"notes": ["Every transition is moved up by 0.22 eV, which makes the least direct gap 0.92 eV, as in HSE06. The band gap in HSE06 is 0.73 eV, and without phonons nothing is absorbed between the two.", "The transition across r²SCAN+rVV10's least direct gap, at Γ, is weak: its Kane energy 2|p|²/m is 0.60 eV, as a mean over polarisations. That is summed over the 2 transitions within about 0.03 eV of the lowest. The first transition at that point whose mean Kane energy is 1 eV or more lies 0.64 eV higher.", "Some polarisation reaches 1 per μm at 0.96 eV, and at 1.44 eV all of them do, a spread of 0.49 eV. The first polarisation lies at 52° from a and the last at 8° from a, 60° apart.", "Up to 8 eV, the mean ε₂, smoothed by 0.1 eV, has peaks of 13 at 1.8 eV and 10 at 5.6 eV.", "Light of 589 nm lies above the direct gap, so the index there is the real part of a complex one, which we haven't tested and which can change fast with the wavelength. The mean index doesn't rise from 656 nm to 486, where it is 3.79 and 2.92, so it has no Abbe number.", "Sunlight (AM1.5G) offers 59.2 mA/cm² above the band gap of 0.73 eV, of which a film 500 nm thick on a mirror, with no reflection at its front, absorbs 46.9 by direct transitions. With only the radiative loss of a perfect absorber with that gap, a film's efficiency would be 19.1%.", "Spin–orbit coupling, which is left out, narrows the least direct gap by 0.11 eV, and may move the onsets by as much.", "The remaining notes are on the crystal's structure and ground state.", "At its size, the gap in r²SCAN+rVV10 is typically 20 to 40% too narrow, by our tests, and can be under half the real one."]}, "run_times": {"this_property": ["HSE06 single point with band energies (8 atoms, 80 k-points, bands at 5 k-points): 4.9 min on 16 vCPUs (Intel Xeon).", "r²SCAN+rVV10 single point with independent-particle optics, 2 runs (8 atoms, 150 k-points): 41 s (1 k-point for the optics, 47 empty bands) and 11 min (72 empty bands, k·p interpolation between the k-points) on 4 vCPUs (Intel Xeon).", "Together these used 2.1 vCPU-hours."]}}